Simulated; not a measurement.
{"formula": "SrMgTe2", "space_group": "Pnma", "property": "relaxed structure and formation energy", "method": {"name": "r²SCAN+rVV10", "program": "dft"}, "notes": ["A learned potential took the relaxation's first steps, and DFT finished it. No distortion of lower symmetry was looked for, except any that an order of spins or orbitals brings, so the crystal may be unstable against one.", "The values with spin–orbit coupling rest on a further run, with no atom moved. All the others leave it out.", "The hull is built from a list of measured and predicted phases of these elements, in the same method. Most of those were relaxed by a learned potential and then loosely by DFT, which in a few left the potential's cell as it was.", "A label such as Te1 counts that element's sites, in the structure's order.", "The formation energy is relative to fcc Sr (ferromagnetic in r²SCAN+rVV10, unlike the real metal; the moments lower that metal by about 8 meV per Sr atom), hcp Mg and trigonal Te.", "Our list of phases has no other structure of this formula, so none was compared.", "The gap in r²SCAN+rVV10 is typically 20 to 30% too narrow, by our tests.", "With spin–orbit coupling a gap in r²SCAN+rVV10 is usually too narrow, so it needn't be nearer the real one than the gap without."], "values": {"formation_energy_eV_per_atom": -1.434, "energy_above_hull_meV_per_atom": 101, "cohesive_energy_eV_per_atom": 3.63, "band_gap_eV": 2.4, "gap_is_direct": true, "least_direct_gap_eV": 2.4, "density_g_per_cm3": 4.29, "volume_Å3_per_atom": 35.5, "magnetic_order": "none", "formation_energy_with_spin_orbit_eV_per_atom": -1.425, "band_gap_with_spin_orbit_eV": 2.26, "least_direct_gap_with_spin_orbit_eV": 2.26, "dimensions_of_bonding": 3, "is_polar": false, "nearest_neighbours_Å": {"Mg–Te": 2.73, "Sr–Te": 3.17}, "neighbours": {"Sr": "6 Te (2 at 3.17, 3 at 3.39 and 1 at 3.46 Å) [SrTe₆ octahedron, angles 85 to 94°]", "Mg": "4 Te (1 at 2.73, 1 at 2.77 and 2 at 2.91 Å) [MgTe₄, with angles of 98, 104, 105 and 121°]", "Te1": "2 Mg at 2.73 and 2.77 Å (110° apart) and 2 Sr at 3.17 Å", "Te2": "2 Mg at 2.91 Å (105° apart) and 4 Sr (3 at 3.39 and 1 at 3.46 Å)"}, "lowest_mixture_of_other_formulas": [{"formula": "MgTe", "space_group": "P6_3mc", "share_of_atoms": 0.5, "formation_energy_eV_per_atom": -1.029, "structure_is_from": "the Materials Project"}, {"formula": "SrTe", "space_group": "Fm-3m", "share_of_atoms": 0.5, "formation_energy_eV_per_atom": -2.04, "structure_is_from": "the Materials Project"}], "energy_above_that_mixture_meV_per_atom": 101}, "structure": {"cell": {"a": 6.834, "b": 4.632, "c": 17.946}, "sites": [["Sr", "4c", 0.2477, 0.25, 0.0641], ["Mg", "4c", 0.3213, 0.25, 0.8317], ["Te", "4c", 0.2251, 0.25, 0.6843], ["Te", "4c", 0.2531, 0.25, 0.4258]], "relaxed_in": "r²SCAN+rVV10", "before_relaxation": {"source": "a calculated one from the Alexandria database", "space_group": "Pnma", "cell": {"a": 6.931, "b": 4.686, "c": 18.075}, "sites": [["Sr", "4c", 0.2484, 0.25, 0.0647], ["Mg", "4c", 0.321, 0.25, 0.832], ["Te", "4c", 0.2212, 0.25, 0.6844], ["Te", "4c", 0.2543, 0.25, 0.4258]]}}, "notes_on_the_results": {"notes": ["Through its 6 Te, Sr shares edges with 6 Sr and 3 Mg, and corners with 2 Sr (Sr–Te–Sr 174°) and 6 Mg. Through its 4 Te, Mg shares edges with 3 Sr, and corners with 6 Sr and 4 Mg (Mg–Te–Mg 105 to 110°).", "No moments survive from a start with parallel spins.", "The band gap is direct, at Γ."], "on_the_method": {"known_error": "On compounds with a large volume per atom in our tests, it missed measured formation enthalpies by 0.06 eV per atom and volumes by 1.7% on average. Its competing phases and elements may have used any of our builds. Put on one zero, their energies agreed within 0.13 meV per atom in nine of ten, but about one magnetic run in fifty ended in another state."}}, "run_times": {"relaxation_and_ground_state": ["The learned potential PET-MAD, first guess at the structure, which DFT may not use (16 atoms): 20 s on 4 vCPUs (AMD EPYC).", "r²SCAN+rVV10 single point, 2 runs (16 atoms): 16 s (12 k-points) and 34 s (16 k-points, spin-polarised) on 4 vCPUs (Intel Xeon).", "r²SCAN+rVV10 relaxation, 2 runs (16 atoms): 14 s (16 k-points, 5 steps) and 18 s (80 k-points, 2 steps) on 16 vCPUs (Intel Xeon).", "r²SCAN+rVV10 single point with band energies, 2 runs (16 atoms, 16 k-points): 8 s (bands at 42 k-points) and 11 s (bands at 14 k-points) on 16 vCPUs (AMD EPYC).", "r²SCAN+rVV10 single point with band energies (16 atoms, 16 k-points, bands at 12 k-points): 13 s on 4 vCPUs (AMD EPYC).", "r²SCAN+rVV10+SOC single point with band energies, 3 runs (16 atoms, 12 k-points): from 19 s (bands at 12 k-points) to 27 s (with a search for the band edges over many further k-points) on 16 vCPUs, summing to 72 s.", "Together these used 38 vCPU-minutes."]}}